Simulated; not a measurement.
{"property": "hyperfine couplings of a paramagnetic defect, as ESR and ENDOR would see them", "host": "rutile SnO₂", "formula": "SnO2", "defect": "a vacancy of Sn next to an interstitial H", "symbol": "v_Sn–H_i", "charge": -2, "spin_S": "1/2", "method": "Every coupling is calculated by DFT, and not measured, in the plane-wave PAW program VASP 6.6.1 (a patched build), with the tensors as in Szász, Hornos, Marsman and Gali (Phys. Rev. B 88, 075202). Each is under its method's name: the screened hybrid HSE06; DD-PBE0, an unscreened hybrid with a share of 1/ε∞ = 0.243 of exact exchange (with ε∞ from r²SCAN in our DFT code); the meta-GGA r²SCAN; or the GGA PBEsol. With less exact exchange a trapped carrier tends to spread further. The cell has 120 sites, on r²SCAN's lattice from our DFT code, with the Γ point alone, a cutoff of 400 eV and the PAW files H, O and Sn_d_GW. The starting structure and the spin came from an earlier search over sites, shapes and spins, in r²SCAN and HSE06 in our DFT code. HSE06 relaxed it at that spin, aiming at forces under 0.05 eV/Å. Each method was then made self-consistent at that one structure and spin, from HSE06's orbitals. The contact term includes VASP's perturbative term for the core's polarisation at O, which VASP finds with a GGA's potential in every method. It leaves out the frozen core's polarisation at Sn. The calculation is scalar-relativistic, with no spin–orbit coupling, and so has no g shift and no orbital term. It has no vibrations either. Nuclear spins, moments and abundances are from EasySpin's table, after Stone (IAEA INDC(NDS)-0658 and 0650).", "lab_check": "For nuclei other than transition-metal guests' own, the method passed its check against 73 measured couplings of 45 centres: HSE06's median error in a coupling's size was 7%, with 65 within 30%. DD-PBE0's was 7%, r²SCAN's 10% and PBEsol's 19%. HSE06's median error in 16 measured quadrupole couplings' sizes was 8%, and 58 of 71 centres had the point group of their source's model. Signs weren't checked, and many of the measured values were read from abstracts or from others' tables. Another 8 measured centres have no finished calculation.", "known_error": "In tests in HSE06 on a few centres, the largest coupling of the atom with the most spin changed by up to 7% in a cell twice as large (5 centres, in SiC, AlN, Si₃N₄ and HfO₂), by up to 3% with a higher cutoff and finer grids (9 centres), and by under 1% when relaxed further (10). In the first two of those tests, weaker couplings changed by up to 11% and 6%. All of those were at the Γ point. For five more centres in smaller cells of InGaZnO₄, In₂O₃ and ZnO, three of them at a mean-value point, the higher cutoff and finer grids changed none by over 4%. In narrower gaps the spin reaches further, and the errors are larger: for Se⁺ in Si, in PBEsol, 512 sites on a mesh changed the nearest Si's coupling by about 20%, and a weaker one by over a factor of two. Each PAW file was tested on a few small radicals or free ions, against all-electron X2C in PySCF in the same functional, with the coupling's operator by our own code. Each isotope below has VASP's error in a for the worst test with s-like spin, and for the worst with pure p or d spin, whose a comes from polarisation alone, where there was such a test. Those errors are percentages of the all-electron HSE06 value, and a positive one lies on the side away from zero. With p or d spin, much of r²SCAN's and PBEsol's difference from HSE06 in a is this error in the core's treatment, so b and the atoms' spins compare the functionals more fairly. The field gradients weren't tested in that way. Quadrupole couplings of B, Zn, Ga, Ge and In may be somewhat off. Searching 61 defects again, with three times the random moves, found a lower state at 7 of their 183 stable charges (4%).", "definitions": "Couplings are for H = S·A·I, with the state's whole spin S, and include the sign of the isotope's magnetic moment. The isotropic part a is the contact term. The axial part b is half of the dipolar principal value of largest size, so an axial tensor has a + 2b along its axis and a − b across it. At g = 2, 28.0 MHz splits a line by 1 mT. Vzz is the electric field gradient's principal value of largest size, and η is |Vxx − Vyy|/|Vzz|. In the methods other than HSE06, b and Vzz are from the principal values whose axes lie nearest to HSE06's. An atom's spin is the net spin, in electrons, of all the space that is nearer to it than to any other atom, so a vacancy's is shared among its neighbours. The parts by angular momentum are those within its PAW sphere, which misses much of a diffuse orbital and can take in some of a neighbour's. Places are in Å from the defect's middle. They and the axes are in the Cartesian frame of the primitive cell below. A small v is a vacancy.", "structure_in_HSE06": {"in_words": "One H lies between the sites, with 1 O at 0.98 Å. A 6-fold site of Sn is empty, 1.19 Å from the H.", "atoms_as_element_x_y_z_spin": ["H 0.36 -0.27 0.39 0.00", "O 0.60 -0.67 1.25 0.00", "O -1.87 -1.22 -0.41 0.01", "O 1.17 1.75 -0.37 0.00", "O 0.61 -0.72 -2.08 0.01", "O -1.33 1.26 1.32 0.00", "O -1.21 1.41 -2.17 0.92", "Sn -0.42 0.34 2.76 0.00", "Sn 2.04 -2.14 1.19 0.00"]}, "spin_on_all_atoms_by_element": {"HSE06": {"H": 0.0, "O": 1.01, "Sn": -0.01}, "DD-PBE0": {"H": 0.0, "O": 1.01, "Sn": -0.01}, "r²SCAN": {"H": 0.0, "O": 1.02, "Sn": -0.02}, "PBEsol": {"H": 0.0, "O": 1.02, "Sn": -0.02}}, "isotopes": {"¹H": {"I": "1/2", "γ/2π_MHz/T": 42.577, "natural_abundance_percent": 99.9885, "tests_on_radicals": {"with s-like spin": {"all_electron_a_in_HSE06_MHz": 1440, "VASP's_error_percent": {"HSE06": 0, "r²SCAN": 1, "PBEsol": 0}}}}, "¹⁷O": {"I": "5/2", "γ/2π_MHz/T": -5.774, "Q_barn": -0.0256, "natural_abundance_percent": 0.038, "tests_on_radicals": {"with s-like spin": {"all_electron_a_in_HSE06_MHz": -275, "VASP's_error_percent": {"HSE06": 3, "r²SCAN": 15, "PBEsol": 6}}, "with pure p spin": {"all_electron_a_in_HSE06_MHz": -58.8, "VASP's_error_percent": {"HSE06": 5, "r²SCAN": 69, "PBEsol": 19}}, "VASP's_error_in_b_in_HSE06_percent": 2}}, "¹¹⁹Sn": {"I": "1/2", "γ/2π_MHz/T": -15.966, "natural_abundance_percent": 8.59, "tests_on_radicals": {"with s-like spin": {"all_electron_a_in_HSE06_MHz": -4108, "VASP's_error_percent": {"HSE06": -2, "r²SCAN": -3, "PBEsol": 4}}, "with pure p spin": {"all_electron_a_in_HSE06_MHz": -1134, "VASP's_error_percent": {"HSE06": -9, "r²SCAN": -22, "PBEsol": 8}}, "VASP's_error_in_b_in_HSE06_percent": 0}}}, "about_the_shells": "No symmetry was imposed on the runs. The approximate point group has those of the crystal's operations that keep the nearby atoms within 0.07 Å (0.2 Å in a flexible network, if its bonds match), and the main spins and their couplings within 15%, in HSE06 or on a mesh if one was run. Spins and tensors are averaged over it, since the supercell and its k-point often have less symmetry than the defect. Where they split like nuclei by more than that, the group found is too low. A shell is the nuclei of one element that lie about as far from the defect's middle and whose principal values match within about 5% of the largest, by symmetry or by chance. Its values are their mean, and its place, neighbours and axis are those of one of them. Only the defect's own atoms, those with the most spin and the most strongly coupled are given, and none that lies nearly as close to the defect's image in the next cell. The values are for one frozen structure, whose spin can be gathered on fewer atoms than ESR finds. A real centre that hops or tunnels between like distortions shows their average, and one on another of the host's sites may differ.", "approximate_point_group": "C1", "shells": [{"nucleus": "¹H", "count": 1, "role": "the defect's own", "place_Å": "0.36 -0.27 0.39", "from_the_nearest_atom_with_the_most_spin_Å": 3.44, "neighbours": "1 O at 0.98 Å", "spin_on_each_atom": {"HSE06": 0.0, "DD-PBE0": 0.0, "r²SCAN": 0.0, "PBEsol": 0.0}, "isotropic_a_MHz": {"HSE06": -0.01, "DD-PBE0": 0.01, "r²SCAN": 0.01, "PBEsol": -0.02}, "axial_b_MHz": {"HSE06": 1.85, "DD-PBE0": 1.85, "r²SCAN": 1.72, "PBEsol": 1.28}, "principal_values_in_HSE06_MHz": [3.69, -1.92, -1.8], "axis_of_b_in_HSE06": "0.50 -0.45 0.74"}, {"nucleus": "¹⁷O", "count": 1, "role": "the one with the most spin in HSE06", "place_Å": "-1.21 1.41 -2.17", "neighbours": "2 Sn at 2.07 to 2.10 Å", "spin_on_each_atom": {"HSE06": 0.915, "DD-PBE0": 0.914, "r²SCAN": 0.845, "PBEsol": 0.642}, "spin_in_its_sphere_in_HSE06": {"s": 0.013, "p": 0.724}, "isotropic_a_MHz": {"HSE06": -50.0, "DD-PBE0": -49.8, "r²SCAN": -99.8, "PBEsol": -20.9}, "core's_part_of_a_in_HSE06_MHz": 114, "axial_b_MHz": {"HSE06": -134, "DD-PBE0": -134, "r²SCAN": -125, "PBEsol": -92.2}, "principal_values_in_HSE06_MHz": [-317, 85.7, 81.6], "axis_of_b_in_HSE06": "0.24 0.72 -0.65", "quadrupole_coupling_eQVzz/h_MHz": {"HSE06": -14.3, "DD-PBE0": -14.3, "r²SCAN": -12.9, "PBEsol": -7.91}, "η_in_HSE06": 0.68}, {"nucleus": "¹¹⁹Sn", "count": 1, "place_Å": "-2.81 2.71 -1.97", "from_the_nearest_atom_with_the_most_spin_Å": 2.07, "neighbours": "6 O at 2.02 to 2.07 Å", "spin_on_each_atom": {"HSE06": -0.007, "DD-PBE0": -0.007, "r²SCAN": -0.007, "PBEsol": -0.006}, "spin_in_its_sphere_in_HSE06": {"s": -0.005, "p": -0.008, "d": -0.001, "f": 0.003}, "isotropic_a_MHz": {"HSE06": 233, "DD-PBE0": 231, "r²SCAN": 246, "PBEsol": 241}, "axial_b_MHz": {"HSE06": 5.48, "DD-PBE0": 5.42, "r²SCAN": 5.64, "PBEsol": 4.24}, "principal_values_in_HSE06_MHz": [244, 231, 223], "axis_of_b_in_HSE06": "0.77 -0.60 -0.22"}, {"nucleus": "¹¹⁹Sn", "count": 1, "place_Å": "-0.27 0.17 -3.57", "from_the_nearest_atom_with_the_most_spin_Å": 2.1, "neighbours": "6 O at 1.94 to 2.13 Å", "spin_on_each_atom": {"HSE06": -0.005, "DD-PBE0": -0.005, "r²SCAN": -0.006, "PBEsol": -0.006}, "spin_in_its_sphere_in_HSE06": {"s": -0.004, "p": -0.007, "d": -0.001, "f": 0.002}, "isotropic_a_MHz": {"HSE06": 156, "DD-PBE0": 155, "r²SCAN": 172, "PBEsol": 206}, "axial_b_MHz": {"HSE06": 6.14, "DD-PBE0": 6.07, "r²SCAN": 6.1, "PBEsol": 4.66}, "principal_values_in_HSE06_MHz": [168, 151, 149], "axis_of_b_in_HSE06": "-0.57 0.62 0.54"}, {"nucleus": "¹⁷O", "count": 1, "place_Å": "-1.81 3.57 -3.57", "from_the_nearest_atom_with_the_most_spin_Å": 2.65, "neighbours": "3 Sn at 2.07 to 2.08 Å", "spin_on_each_atom": {"HSE06": 0.058, "DD-PBE0": 0.059, "r²SCAN": 0.081, "PBEsol": 0.096}, "spin_in_its_sphere_in_HSE06": {"s": 0.002, "p": 0.053}, "isotropic_a_MHz": {"HSE06": -11.4, "DD-PBE0": -11.2, "r²SCAN": -14.8, "PBEsol": -6.9}, "core's_part_of_a_in_HSE06_MHz": 8.86, "axial_b_MHz": {"HSE06": -10.9, "DD-PBE0": -11.0, "r²SCAN": -14.5, "PBEsol": -15.7}, "principal_values_in_HSE06_MHz": [-33.2, -0.83, -0.16], "axis_of_b_in_HSE06": "-0.37 0.79 -0.48", "quadrupole_coupling_eQVzz/h_MHz": {"HSE06": 5.88, "DD-PBE0": 5.85, "r²SCAN": 5.26, "PBEsol": 5.04}, "η_in_HSE06": 0.1}, {"nucleus": "¹¹⁹Sn", "count": 1, "place_Å": "-2.72 2.62 -5.17", "from_the_nearest_atom_with_the_most_spin_Å": 3.58, "neighbours": "6 O at 2.06 to 2.08 Å", "spin_on_each_atom": {"HSE06": -0.001, "DD-PBE0": -0.001, "r²SCAN": -0.001, "PBEsol": -0.001}, "spin_in_its_sphere_in_HSE06": {"p": -0.001}, "isotropic_a_MHz": {"HSE06": 20.8, "DD-PBE0": 20.8, "r²SCAN": 31.2, "PBEsol": 30.6}, "axial_b_MHz": {"HSE06": -0.81, "DD-PBE0": -0.82, "r²SCAN": -0.98, "PBEsol": -0.82}, "principal_values_in_HSE06_MHz": [22.1, 21.0, 19.1], "axis_of_b_in_HSE06": "0.18 -0.64 0.75"}, {"nucleus": "¹¹⁹Sn", "count": 1, "place_Å": "-0.34 5.04 -3.59", "from_the_nearest_atom_with_the_most_spin_Å": 4.0, "neighbours": "6 O at 2.05 to 2.08 Å", "spin_on_each_atom": {"HSE06": 0.0, "DD-PBE0": 0.0, "r²SCAN": -0.001, "PBEsol": -0.001}, "isotropic_a_MHz": {"HSE06": 18.9, "DD-PBE0": 18.8, "r²SCAN": 29.3, "PBEsol": 34.5}, "axial_b_MHz": {"HSE06": -0.34, "DD-PBE0": -0.34, "r²SCAN": -0.4, "PBEsol": -0.39}, "principal_values_in_HSE06_MHz": [19.5, 19.1, 18.2], "axis_of_b_in_HSE06": "-0.18 0.84 -0.50"}, {"nucleus": "¹¹⁹Sn", "count": 1, "place_Å": "1.99 -2.09 -2.01", "from_the_nearest_atom_with_the_most_spin_Å": 4.74, "neighbours": "6 O at 1.95 to 2.09 Å", "spin_on_each_atom": {"HSE06": 0.0, "DD-PBE0": 0.0, "r²SCAN": 0.0, "PBEsol": 0.0}, "isotropic_a_MHz": {"HSE06": 12.2, "DD-PBE0": 11.8, "r²SCAN": 19.1, "PBEsol": 30.8}, "axial_b_MHz": {"HSE06": -0.91, "DD-PBE0": -0.93, "r²SCAN": -1.52, "PBEsol": -1.82}, "principal_values_in_HSE06_MHz": [13.2, 13.1, 10.4], "axis_of_b_in_HSE06": "-0.66 0.72 -0.22"}], "agreement_between_methods": {"about": "Each is against HSE06. The overlap is 1 − Σ|s − s′|/Σ(|s| + |s′|) over all atoms, and is 1 where their spins are the same. The counts and the mean are over the shells above that have a principal value of 5 MHz or more in HSE06, and the mean is of the changes' sizes, in the principal value whose axis lies nearest to that of HSE06's largest. DD-PBE0 has nearly HSE06's share of exact exchange in this host, so their agreement is little test.", "DD-PBE0": {"overlap_of_the_atoms'_spins": 1.0, "shells_with_the_same_sign_of_a": "7 of 7", "same_strongest_shell": true, "mean_change_in_the_largest_principal_value_percent": 1}, "r²SCAN": {"overlap_of_the_atoms'_spins": 0.93, "shells_with_the_same_sign_of_a": "7 of 7", "same_strongest_shell": true, "mean_change_in_the_largest_principal_value_percent": 31}, "PBEsol": {"overlap_of_the_atoms'_spins": 0.73, "shells_with_the_same_sign_of_a": "7 of 7", "same_strongest_shell": false, "mean_change_in_the_largest_principal_value_percent": 51}}, "host_crystal": {"space_group": "P4_2/mnm", "primitive_cell_Å": ["0.0000 0.0000 3.2007", "4.7596 0.0000 0.0000", "0.0000 4.7596 0.0000"], "supercell_matrix": [[-2, 2, -1], [2, -1, -2], [-2, -2, 1]], "nearest_image_Å": 12.4}, "run_times": ["a rough start in PBEsol or PBEsol+U, an HSE06 relaxation, and the couplings in HSE06 and then in the three other methods, in VASP (120 atoms): 9,092 s on 16 vCPUs (AMD EPYC)."]}